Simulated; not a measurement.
{"film": "amorphous In–Ga–Zn oxide (In:Ga:Zn = 1:3:6)", "defect": "one added H", "method": "Plane-wave PAW DFT in VASP 6.6.1, with the potentials In_d, Ga_d_GW, Zn, O and H, at 450 eV, in a periodic amorphous cell of about 72 metal atoms, made self-consistent at the one k-point (¼, ¼, ¼). Each run begins with a rough one in PBEsol, which in a charged cell gives a BRMIX warning, as it starts from neutral atoms. Every run is a single point at a structure that r²SCAN relaxed in our DFT code, in a cell that a learned potential had quenched. A defect's structure is a minimum from a search about one site. It needn't be the lowest there, nor its charge the stable one. The cell has one defect for about 100 O, and a uniform background cancels any charge. Its O are matched to the perfect film's by the least movement, which also names any vacant site, and a distance from the defect is from the nearest of that site and its H. r²SCAN and LAK are meta-GGAs, and HSE06 is a screened hybrid. A quadrupole coupling, as NMR sees it, is C_Q = eQV_zz/h, where V_zz is the largest principal value in size of the electric field gradient at the nucleus, with the atoms at rest and no spin. η is that tensor's asymmetry, from 0 to 1, and near 1 the sign of C_Q means little. Q is 2.85783 for ²H, −25.58 for ¹⁷O, 772 for ¹¹⁵In, 107 for ⁷¹Ga and 122 for ⁶⁷Zn, in mb (Pyykkö, Mol. Phys. 116, 1328, 2018), the last good to 8%. The cores are frozen, so their polarisation is left out. The atoms described are any H, any hydroxyl's O, the nearest metal to any H on metal and, where electrons are trapped, the nearby metal or pair of metals whose spheres gain most s electrons in r²SCAN. Beside an H, those must also match the metals that hold the electrons in our DFT code. If that leaves no O or no metal, the most changed one is added, which is that within 4 Å whose 1s level the defect moves most, up or down. In, Ga and Zn count as bonded to O within 2.65, 2.35 and 2.5 Å, and to H within 2.45, 2.2 and 2.25, and H to O within 1.3. Sites with no such form, which can be most of them, give no value. Two sites that lead to one form count once, and a quantity is over those that have it in all its methods.", "film's_making": "The film is modelled by 8 cubic, periodic and stoichiometric cells of 154 atoms, with no surface and no hydrogen of their own. A learned potential cooled each from a melt, at 10 K/ps from 1,900 to 700 K, at no pressure. r²SCAN relaxed the cells to zero pressure, though a cube keeps a shear stress of about 1 GPa, and aged them: it put a vacancy (neutral, and +2) or a proton at each O, or a hydride beside each metal atom, relaxed, undid that and relaxed again, and kept any form that was over 0.04 eV lower with no O–O or metal–metal bond. A wider search can still find lower ones. A sputtered or ALD film isn't made so, and its structure may differ.", "known_errors": "Against PySCF's r²SCAN with all electrons in 11 small molecules, the gradients at In, Ga and Zn were on average 10 to 12% too small with the usual potentials, and 2 to 4% with semicore ones, which free the next s and p shells. With either they were about 4% too small at O, and 3% too large at H. In four cells of amorphous InGaZnO₄, semicore potentials raised In's by 10%, Ga's by 9% and Zn's by 4%. No value here is corrected for that. In five defects' cells with the usual potentials, a cutoff of 600 eV or four k-points moved an element's in r²SCAN by under 1% on average. No larger cell was tried, and no second code has repeated a film.", "lab_check": "Against seven measured couplings of Zn, Ga and O in crystalline oxides and hydroxides, r²SCAN's median miss was 20%, which misses our bar of 15%, LAK's 20% and HSE06's 18%. r²SCAN's were 20 to 26% too small at three Ga, 43% at the one Zn, and up to 17% too large at three O. With semicore potentials, which we tried afterwards, its median miss was 18%. We found none at In or H, or in a film.", "summary_of": "Quadrupole couplings", "density_g/cm³": 5.44, "cells": 8, "the size of ²H's C_Q at a hydroxyl's H at charge +1, in MHz": {"values": 31, "how_many_of_those_are_of_a_form_that": {"leaves a lasting rearrangement of the film": 9, "relaxes to another structure in HSE06": 1, "lies over another that a wider search found at its site": 1}, "mean": {"r²SCAN": 0.227, "LAK": 0.226, "HSE06": 0.228}, "standard_deviation": {"r²SCAN": 0.051, "LAK": 0.052, "HSE06": 0.052}, "least": {"r²SCAN": 0.138, "LAK": 0.134, "HSE06": 0.136}, "most": {"r²SCAN": 0.306, "LAK": 0.306, "HSE06": 0.308}, "mean_by_the_atom's_neighbours,_or_for_a_hydroxyl's_H_by_its_O's": {"GaZn (7 values)": {"r²SCAN": 0.231, "LAK": 0.23, "HSE06": 0.232}, "GaZn2 (3 values)": {"r²SCAN": 0.25, "LAK": 0.249, "HSE06": 0.252}, "InZn (3 values)": {"r²SCAN": 0.26, "LAK": 0.259, "HSE06": 0.261}, "InZn2 (6 values)": {"r²SCAN": 0.218, "LAK": 0.216, "HSE06": 0.218}, "Zn3 (8 values)": {"r²SCAN": 0.214, "LAK": 0.213, "HSE06": 0.215}}}, "the size of ²H's C_Q at a hydroxyl's H at charge −1 (with two electrons trapped on metals), in MHz": {"values": 32, "how_many_of_those_are_of_a_form_that": {"is of a sort that in HSE06 is almost never as stable as charge +1, except in Ga-rich films with no In": 32, "lies over another that a wider search found at its site": 4, "is shallow in r²SCAN, and may ionise in a larger cell": 9, "leaves a lasting rearrangement of the film": 15}, "mean": {"r²SCAN": 0.245, "LAK": 0.243, "HSE06": 0.246}, "standard_deviation": {"r²SCAN": 0.035, "LAK": 0.036, "HSE06": 0.036}, "least": {"r²SCAN": 0.185, "LAK": 0.182, "HSE06": 0.185}, "mean_by_the_atom's_neighbours,_or_for_a_hydroxyl's_H_by_its_O's": {"GaZn (7 values)": {"r²SCAN": 0.258, "LAK": 0.257, "HSE06": 0.259}, "GaZn2 (9 values)": {"r²SCAN": 0.24, "LAK": 0.239, "HSE06": 0.241}, "InZn2 (3 values)": {"r²SCAN": 0.245, "LAK": 0.243, "HSE06": 0.246}, "Zn2 (4 values)": {"r²SCAN": 0.256, "LAK": 0.255, "HSE06": 0.258}, "Zn3 (4 values)": {"r²SCAN": 0.261, "LAK": 0.26, "HSE06": 0.262}}}, "the size of ²H's C_Q at an H on metal at charge −1, in MHz": {"values": 32, "how_many_of_those_are_of_a_form_that": {"is of a sort that usually isn't the lowest at this charge": 32, "leaves a lasting rearrangement of the film": 10}, "mean": {"r²SCAN": 0.059, "LAK": 0.061, "HSE06": 0.061}, "standard_deviation": {"r²SCAN": 0.013, "LAK": 0.014, "HSE06": 0.013}, "least": {"r²SCAN": 0.037, "LAK": 0.037, "HSE06": 0.038}, "most": {"r²SCAN": 0.077, "LAK": 0.08, "HSE06": 0.078}, "mean_by_the_atom's_neighbours,_or_for_a_hydroxyl's_H_by_its_O's": {"GaZn (6 values)": {"r²SCAN": 0.06, "LAK": 0.062, "HSE06": 0.062}, "InZn (4 values)": {"r²SCAN": 0.066, "LAK": 0.068, "HSE06": 0.068}, "Zn2 (14 values)": {"r²SCAN": 0.055, "LAK": 0.057, "HSE06": 0.057}}}, "the size of ¹¹⁵In's C_Q at a metal with a share of the trapped electrons at charge −1 (with two electrons trapped on metals), in MHz": {"values": 17, "how_many_of_those_are_of_a_form_that": {"is of a sort that in HSE06 is almost never as stable as charge +1, except in Ga-rich films with no In": 17, "lies over another that a wider search found at its site": 2, "leaves a lasting rearrangement of the film": 9, "is shallow in r²SCAN, and may ionise in a larger cell": 3}, "mean": {"r²SCAN": 299, "LAK": 304, "HSE06": 318}, "standard_deviation": {"r²SCAN": 95, "LAK": 97, "HSE06": 100}, "least": {"r²SCAN": 82, "LAK": 78, "HSE06": 84}, "most": {"r²SCAN": 437, "LAK": 441, "HSE06": 460}, "mean_by_the_atom's_neighbours,_or_for_a_hydroxyl's_H_by_its_O's": {"3 O (6 values)": {"r²SCAN": 353, "LAK": 357, "HSE06": 373}, "4 O (10 values)": {"r²SCAN": 288, "LAK": 295, "HSE06": 308}}}, "the size of ¹⁷O's C_Q at a hydroxyl's O at charge +1, in MHz": {"values": 31, "how_many_of_those_are_of_a_form_that": {"leaves a lasting rearrangement of the film": 9, "relaxes to another structure in HSE06": 1, "lies over another that a wider search found at its site": 1}, "mean": {"r²SCAN": 5.36, "LAK": 5.53, "HSE06": 5.43}, "standard_deviation": {"r²SCAN": 1.25, "LAK": 1.18, "HSE06": 1.27}, "least": {"r²SCAN": 2.62, "LAK": 3.03, "HSE06": 2.67}, "most": {"r²SCAN": 7.36, "LAK": 7.47, "HSE06": 7.55}, "mean_by_the_atom's_neighbours,_or_for_a_hydroxyl's_H_by_its_O's": {"GaZn (7 values)": {"r²SCAN": 6.09, "LAK": 6.19, "HSE06": 6.16}, "GaZn2 (3 values)": {"r²SCAN": 5.4, "LAK": 5.71, "HSE06": 5.43}, "InZn (3 values)": {"r²SCAN": 7.16, "LAK": 7.07, "HSE06": 7.3}, "InZn2 (6 values)": {"r²SCAN": 4.43, "LAK": 4.72, "HSE06": 4.48}, "Zn3 (8 values)": {"r²SCAN": 4.55, "LAK": 4.8, "HSE06": 4.62}}}, "the size of ¹⁷O's C_Q at a hydroxyl's O at charge −1 (with two electrons trapped on metals), in MHz": {"values": 32, "how_many_of_those_are_of_a_form_that": {"is of a sort that in HSE06 is almost never as stable as charge +1, except in Ga-rich films with no In": 32, "lies over another that a wider search found at its site": 4, "is shallow in r²SCAN, and may ionise in a larger cell": 9, "leaves a lasting rearrangement of the film": 15}, "mean": {"r²SCAN": 5.4, "LAK": 5.63, "HSE06": 5.47}, "standard_deviation": {"r²SCAN": 0.94, "LAK": 0.91, "HSE06": 0.95}, "least": {"r²SCAN": 3.55, "LAK": 3.84, "HSE06": 3.64}, "most": {"r²SCAN": 7.43, "HSE06": 7.58}, "mean_by_the_atom's_neighbours,_or_for_a_hydroxyl's_H_by_its_O's": {"GaZn (7 values)": {"r²SCAN": 5.97, "LAK": 6.14, "HSE06": 6.06}, "GaZn2 (9 values)": {"r²SCAN": 5.02, "LAK": 5.3, "HSE06": 5.1}, "InZn2 (3 values)": {"r²SCAN": 5.37, "LAK": 5.7, "HSE06": 5.41}, "Zn2 (4 values)": {"r²SCAN": 5.72, "LAK": 5.86, "HSE06": 5.83}, "Zn3 (4 values)": {"r²SCAN": 5.77, "LAK": 6.02, "HSE06": 5.85}}}, "the size of ¹⁷O's C_Q at the most changed O within 4 Å at charge −1, in MHz": {"values": 32, "how_many_of_those_are_of_a_form_that": {"is of a sort that usually isn't the lowest at this charge": 32, "leaves a lasting rearrangement of the film": 10}, "mean": {"r²SCAN": 3.81, "LAK": 3.58, "HSE06": 3.95}, "standard_deviation": {"r²SCAN": 1.2, "LAK": 1.12, "HSE06": 1.24}, "least": {"r²SCAN": 1.25, "LAK": 1.18, "HSE06": 1.29}, "most": {"r²SCAN": 5.79, "LAK": 5.49, "HSE06": 5.95}, "mean_by_the_atom's_neighbours,_or_for_a_hydroxyl's_H_by_its_O's": {"Ga2Zn (5 values)": {"r²SCAN": 4.72, "LAK": 4.42, "HSE06": 4.88}, "GaZn2 (9 values)": {"r²SCAN": 4.58, "LAK": 4.28, "HSE06": 4.73}, "GaZn3 (7 values)": {"r²SCAN": 2.85, "LAK": 2.7, "HSE06": 2.94}, "InGaZn (3 values)": {"r²SCAN": 4.57, "LAK": 4.24, "HSE06": 4.74}, "Zn4 (3 values)": {"r²SCAN": 1.88, "LAK": 1.81, "HSE06": 1.92}}}, "the size of ⁶⁷Zn's C_Q at a metal with a share of the trapped electrons at charge −1 (with two electrons trapped on metals), in MHz": {"values": 29, "how_many_of_those_are_of_a_form_that": {"is shallow in r²SCAN, and may ionise in a larger cell": 9, "is of a sort that in HSE06 is almost never as stable as charge +1, except in Ga-rich films with no In": 29, "leaves a lasting rearrangement of the film": 16, "lies over another that a wider search found at its site": 4}, "mean": {"r²SCAN": 20.5, "LAK": 21.1, "HSE06": 21.5}, "standard_deviation": {"r²SCAN": 7.7, "LAK": 7.9, "HSE06": 7.9}, "least": {"r²SCAN": 6.9, "LAK": 7.3, "HSE06": 7.4}, "most": {"r²SCAN": 41.2, "LAK": 42.1, "HSE06": 42.4}}, "the size of ⁶⁷Zn's C_Q at the most changed metal within 4 Å at charge +1, in MHz": {"values": 22, "how_many_of_those_are_of_a_form_that": {"leaves a lasting rearrangement of the film": 7, "relaxes to another structure in HSE06": 1}, "mean": {"r²SCAN": 29.9, "LAK": 30.3, "HSE06": 30.6}, "standard_deviation": {"r²SCAN": 14.4, "LAK": 14.6, "HSE06": 14.4}, "least": {"r²SCAN": 2.5, "LAK": 2.5, "HSE06": 2.8}, "most": {"r²SCAN": 55.1, "LAK": 56.0, "HSE06": 55.6}, "mean_by_the_atom's_neighbours,_or_for_a_hydroxyl's_H_by_its_O's": {"3 O (4 values)": {"r²SCAN": 53.9, "LAK": 54.7, "HSE06": 54.5}, "4 O (15 values)": {"r²SCAN": 26.4, "LAK": 26.8, "HSE06": 27.2}, "5 O (3 values)": {"r²SCAN": 15.2, "LAK": 15.5, "HSE06": 15.9}}}, "the size of ⁶⁷Zn's C_Q at the nearest metal to an H on metal at charge −1, in MHz": {"values": 23, "how_many_of_those_are_of_a_form_that": {"is of a sort that usually isn't the lowest at this charge": 23, "leaves a lasting rearrangement of the film": 9}, "mean": {"r²SCAN": 20.8, "LAK": 21.2, "HSE06": 21.6}, "standard_deviation": {"r²SCAN": 7.8, "LAK": 7.9, "HSE06": 8.1}, "least": {"r²SCAN": 8.3, "LAK": 8.3, "HSE06": 8.7}, "most": {"r²SCAN": 42.8, "LAK": 43.3, "HSE06": 44.8}, "mean_by_the_atom's_neighbours,_or_for_a_hydroxyl's_H_by_its_O's": {"3 O and 1 H (18 values)": {"r²SCAN": 22.0, "LAK": 22.3, "HSE06": 22.8}, "4 O and 1 H (5 values)": {"r²SCAN": 16.5, "LAK": 17.1, "HSE06": 17.4}}}, "the size of ⁷¹Ga's C_Q at a metal with a share of the trapped electrons at charge −1 (with two electrons trapped on metals), in MHz": {"values": 11, "how_many_of_those_are_of_a_form_that": {"lies over another that a wider search found at its site": 2, "is of a sort that in HSE06 is almost never as stable as charge +1, except in Ga-rich films with no In": 11, "leaves a lasting rearrangement of the film": 3, "is shallow in r²SCAN, and may ionise in a larger cell": 1}, "mean": {"r²SCAN": 19.5, "LAK": 20.9, "HSE06": 20.6}, "standard_deviation": {"r²SCAN": 4.4, "LAK": 4.6, "HSE06": 4.7}, "least": {"r²SCAN": 10.4, "LAK": 11.3, "HSE06": 10.6}, "most": {"r²SCAN": 26.3, "LAK": 28.0, "HSE06": 28.0}}, "the size of ⁷¹Ga's C_Q at the most changed metal within 4 Å at charge +1, in MHz": {"values": 6, "how_many_of_those_are_of_a_form_that": {"leaves a lasting rearrangement of the film": 1, "lies over another that a wider search found at its site": 1}, "mean": {"r²SCAN": 16.9, "LAK": 17.1, "HSE06": 17.5}, "standard_deviation": {"r²SCAN": 7.4, "LAK": 7.4, "HSE06": 7.6}, "least": {"r²SCAN": 9.7, "LAK": 9.8, "HSE06": 10.0}, "most": {"r²SCAN": 29.7, "LAK": 29.8, "HSE06": 30.8}}, "the size of ⁷¹Ga's C_Q at the nearest metal to an H on metal at charge −1, in MHz": {"values": 8, "how_many_of_those_are_of_a_form_that": {"is of a sort that usually isn't the lowest at this charge": 8, "leaves a lasting rearrangement of the film": 1}, "mean": {"r²SCAN": 19.1, "LAK": 19.1, "HSE06": 19.7}, "standard_deviation": {"r²SCAN": 4.2, "LAK": 4.3, "HSE06": 4.4}, "least": {"r²SCAN": 13.1, "LAK": 12.9, "HSE06": 13.2}, "most": {"r²SCAN": 23.5, "LAK": 23.5, "HSE06": 24.3}}}